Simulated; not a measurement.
{"formula": "VFeGaC", "space_group": "P-3m1", "property": "plasma frequency and Fermi velocity", "method": {"name": "r²SCAN", "program": "The DFT code and BoltzTraP2 26.3.1", "known_error": "In our tests on 28 metals, its plasma frequencies missed the measured ones by 13% in the median and were mostly too high, most of all in the magnets Fe and FeSn, at 1.7 and 2.6 times the measured."}, "notes": ["BoltzTraP2 interpolated the bands from 414 irreducible k-points. The sums over the Fermi surface are at 300 K, without spin–orbit coupling, averaged over magnetic domains. The plasma frequency is Drude's, unscreened. All electrons are taken to have one mean free path λ, which isn't calculated. Correlations that make electrons heavier are left out.", "These are the figures of the magnetic order that is given, and can change much with that order.", "The remaining notes are on the crystal's structure and ground state.", "r²SCAN puts the magnetic metals Cr, Fe and Co too low in energy beside many of their compounds, so one that has been made can seem unstable, most of all where that element is among its competing phases.", "r²SCAN can give a metal moments that are too large, or that the real one lacks, and can choose the wrong order."], "caution": "The crystal's structure or ground state is in some doubt; see the notes after the results.", "values": {"plasma_frequency_eV": 1.96, "rms_fermi_velocity_1e5_m_per_s": 2.06, "resistivity_times_mean_free_path_1e-16_ohm_m2": 28.9, "lowest_plasma_frequency_eV": 1.16, "highest_plasma_frequency_eV": 2.26, "resistivity_times_mean_free_path_along_best_axis_1e-16_ohm_m2": 22.1, "resistivity_times_mean_free_path_along_worst_axis_1e-16_ohm_m2": 73.3}, "structure": {"cell": {"a": 2.889, "c": 12.434}, "sites": [["V", "2d", "1/3", "2/3", 0.0896], ["Fe", "2d", "1/3", "2/3", 0.4187], ["Ga", "2d", "1/3", "2/3", 0.742], ["C", "1a", 0, 0, 0], ["C", "1b", 0, 0, 0.5]], "relaxed_in": "r²SCAN", "starting_structure": "a calculated one from the Open Quantum Materials Database"}, "ground_state": {"method": "r²SCAN", "program": "dft", "energy_above_hull_meV_per_atom": 129, "magnetic_order": "antiferromagnetic"}, "notes_on_the_results": {"notes": ["The plasma frequency is 2.26 eV in the ab plane and 1.16 along c, with a root mean square of 1.96. On their own k-mesh, these sums have 0.39 states per eV and atom at the Fermi level.", "The resistivity times λ is 22.1 × 10⁻¹⁶ Ω m² in the ab plane and 73.3 along c, with a harmonic mean of 28.9.", "The remaining notes are on the crystal's structure and ground state.", "In its magnetic order, a distortion shifts atoms by up to 0.03 Å, which is averaged out in the structure that is given."]}, "run_times": {"this_property": ["r²SCAN single point with band energies, 6 runs (32 atoms, 400 k-points, spin-polarised): from 2.2 min (bands at 207 k-points) to 3.5 min (bands at 320 k-points) on 16 vCPUs (Intel Xeon), summing to 17 min.", "BoltzTraP2, band interpolation and Boltzmann transport, 3 runs (32 atoms, 28 bands): from 6 s (414 irreducible k-points) to 9 s (59 irreducible k-points) on 4 vCPUs (Intel Xeon), summing to 22 s.", "Together these used 4.6 vCPU-hours."]}}